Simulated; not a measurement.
{"series": "surface segregation, as the crystal changes (dopant: Si; its sublattice: cation sites; face: (0001)-2×2 with metal adatoms; cover: none)", "what_changes": "the crystal", "about": "These values are gathered from the members' own records, and the series may have further members that aren't given here. A pair of members is compared in the methods that have both. The methods disagree on it if two put it in opposite orders, each by more than any stated margin, and it's otherwise too close to tell if one is within that margin. Signs are counted likewise. A percentage is null where the mean size is within the margin. Agreement between methods doesn't show that they're right.", "quantities": [{"quantity": "the segregation energy from a deep layer to the lowest site in the outermost layer of the atoms that it replaces, with any cover left in place, in eV", "methods_and_checks": ["Plane-wave PAW DFT on slabs in the DFT code, with no zero-point terms. The structures were relaxed with r²SCAN+rVV10, and any other method is a single point on those. This sort of step missed our check against measurements. Against 6 measured segregation enthalpies on Si(001) and Ge(001), r²SCAN+rVV10 was off by 0.29 eV on average (53% of their mean size), and too low in 4. On the same structures the error was 0.30 eV (53%) in HSE06-D3(BJ), 0.26 eV (47%) in rev-vdW-DF2, 0.28 eV (51%) in RPBE. Of 9 differences over 0.3 eV between those cases, r²SCAN+rVV10 had the right sign in 8, and was off by 0.39 eV (72%) on average. The references are all one laboratory's, from growth that may not have reached equilibrium, and no compound was checked. RPBE has no dispersion term, so can put a state that dispersion binds, as it does a large adsorbed molecule, far too high. The methods' agreement is therefore also counted without it. "], "members": [{"member": "GaN", "note": "Its own record lists a doubt.", "r²SCAN+rVV10": 0.64, "HSE06-D3(BJ)": 0.41, "rev-vdW-DF2": 1.18, "RPBE": 1.08}, {"member": "InN", "note": "Its own record lists a doubt.", "r²SCAN+rVV10": 2.6, "HSE06-D3(BJ)": 2.46, "rev-vdW-DF2": 2.89, "RPBE": 2.91}], "agreement": {"margin": 0.03, "all methods but RPBE": {"on_each_member's_sign": {"agree": 2, "disagree": 0}, "on_each_pair's_order": {"agree": 1, "disagree": 0}}, "all methods": {"on_each_member's_sign": {"agree": 2, "disagree": 0}, "on_each_pair's_order": {"agree": 1, "disagree": 0}}, "HSE06-D3(BJ) against r²SCAN+rVV10": {"on_each_member's_sign": {"agree": 2, "disagree": 0}, "on_each_pair's_order": {"agree": 1, "disagree": 0}, "mean_difference": -0.185, "mean_absolute_difference_as_percent_of_the_mean_size": 11.4, "mean_absolute_difference_in_changes_between_members_as_percent_of_their_mean_size": 4.6}, "rev-vdW-DF2 against r²SCAN+rVV10": {"on_each_member's_sign": {"agree": 2, "disagree": 0}, "on_each_pair's_order": {"agree": 1, "disagree": 0}, "mean_difference": 0.415, "mean_absolute_difference_as_percent_of_the_mean_size": 25.6, "mean_absolute_difference_in_changes_between_members_as_percent_of_their_mean_size": 12.8}, "RPBE against r²SCAN+rVV10": {"on_each_member's_sign": {"agree": 2, "disagree": 0}, "on_each_pair's_order": {"agree": 1, "disagree": 0}, "mean_difference": 0.375, "mean_absolute_difference_as_percent_of_the_mean_size": 23.1, "mean_absolute_difference_in_changes_between_members_as_percent_of_their_mean_size": 6.6}}}, {"quantity": "the segregation energy from a deep layer to the lowest site in the second outermost layer of the atoms that it replaces, with any cover left in place, in eV", "methods_and_checks": ["Plane-wave PAW DFT on slabs in the DFT code, with no zero-point terms. The structures were relaxed with r²SCAN+rVV10, and any other method is a single point on those. This sort of step missed our check against measurements. Against 6 measured segregation enthalpies on Si(001) and Ge(001), r²SCAN+rVV10 was off by 0.29 eV on average (53% of their mean size), and too low in 4. On the same structures the error was 0.30 eV (53%) in HSE06-D3(BJ), 0.26 eV (47%) in rev-vdW-DF2, 0.28 eV (51%) in RPBE. Of 9 differences over 0.3 eV between those cases, r²SCAN+rVV10 had the right sign in 8, and was off by 0.39 eV (72%) on average. The references are all one laboratory's, from growth that may not have reached equilibrium, and no compound was checked. RPBE has no dispersion term, so can put a state that dispersion binds, as it does a large adsorbed molecule, far too high. The methods' agreement is therefore also counted without it. "], "members": [{"member": "GaN", "note": "Its own record lists a doubt.", "r²SCAN+rVV10": -0.03, "HSE06-D3(BJ)": -0.09, "rev-vdW-DF2": 0.04, "RPBE": 0.0}, {"member": "InN", "note": "Its own record lists a doubt.", "r²SCAN+rVV10": 0.39, "HSE06-D3(BJ)": 0.33, "rev-vdW-DF2": 0.38, "RPBE": 0.31}], "agreement": {"margin": 0.03, "all methods but RPBE": {"on_each_member's_sign": {"agree": 1, "disagree": 1}, "on_each_pair's_order": {"agree": 1, "disagree": 0}}, "all methods": {"on_each_member's_sign": {"agree": 1, "disagree": 1}, "on_each_pair's_order": {"agree": 1, "disagree": 0}}, "HSE06-D3(BJ) against r²SCAN+rVV10": {"on_each_member's_sign": {"agree": 1, "disagree": 0, "too_close_to_tell": 1}, "on_each_pair's_order": {"agree": 1, "disagree": 0}, "mean_difference": -0.06, "mean_absolute_difference_as_percent_of_the_mean_size": 28.6, "mean_absolute_difference_in_changes_between_members_as_percent_of_their_mean_size": 0.0}, "rev-vdW-DF2 against r²SCAN+rVV10": {"on_each_member's_sign": {"agree": 1, "disagree": 0, "too_close_to_tell": 1}, "on_each_pair's_order": {"agree": 1, "disagree": 0}, "mean_difference": 0.03, "mean_absolute_difference_as_percent_of_the_mean_size": 19.0, "mean_absolute_difference_in_changes_between_members_as_percent_of_their_mean_size": 19.0}, "RPBE against r²SCAN+rVV10": {"on_each_member's_sign": {"agree": 1, "disagree": 0, "too_close_to_tell": 1}, "on_each_pair's_order": {"agree": 1, "disagree": 0}, "mean_difference": -0.025, "mean_absolute_difference_as_percent_of_the_mean_size": 26.2, "mean_absolute_difference_in_changes_between_members_as_percent_of_their_mean_size": 26.2}}}]}